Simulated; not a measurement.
{"formula": "TaNi2", "space_group": "I4/mmm", "property": "phonon-limited electrical resistivity", "method": {"name": "Harmonic phonons and their coupling to the electrons by linear response in r²SCAN, without spin–orbit coupling, and then the Boltzmann equation, whose result our own script scales to the converged plasma energy", "program": "dft", "known_error": "In our tests it gave 0.35 to 1.6 times the measured resistivities of 37 compounds, and typically 0.85 times."}, "notes": ["The mesh of phonons stands for a supercell 12 Å wide. The electrons' smearing of 0.4 eV, with which the phonons were calculated, can hide a weak charge-density wave. For the sums over the Fermi surface, the phonons and their coupling were interpolated onto a much denser mesh.", "The resistivity that is given without an axis is the inverse of the conductivity's mean over directions, the mean free path is a mean too, and the plasma energy a root mean square.", "Spin–orbit coupling is left out, which may matter with Ta.", "In our tests on 20 superconductors, λ in r²SCAN was typically 1.5 times the value inferred from experiment."], "caution": "Some of these results are doubtful; see the notes after them.", "structure": {"cell": {"a": 3.145, "c": 7.827}, "sites": [["Ta", "2a", 0, 0, 0], ["Ni", "4e", 0, 0, 0.3336]], "relaxed_in": "r²SCAN", "starting_structure": "a measured one from the Crystallography Open Database"}, "values": {"resistivity_300K_microohm_cm": 18, "resistivity_by_axis_300K_microohm_cm": {"a": 17, "c": 21}, "resistivity_rise_300K_percent_per_K": 0.36, "resistivity_77K_microohm_cm": 2.9, "resistivity_of_8nm_wire_along_best_of_three_axes_300K_microohm_cm": 29, "current_weighted_mean_free_path_300K_nm": 9.1, "drude_lifetime_300K_fs": 15, "electronic_thermal_conductivity_by_wiedemann_franz_300K_W_per_m_K": 40, "plasma_energy_eV": 4.3, "plasma_energy_by_axis_eV": {"a": 4.5, "c": 3.9}, "root_mean_square_fermi_speed_1e6_m_per_s": 0.48, "states_of_both_spins_at_fermi_level_per_eV_per_atom": 0.39, "electron_phonon_coupling_lambda": 0.31, "transport_electron_phonon_coupling": 0.3, "phonon_energy_below_which_half_of_the_transport_coupling_lies_meV": 18, "phonon_energy_below_which_half_of_the_resistivity_at_77K_lies_meV": 15}, "ground_state": {"method": "r²SCAN", "program": "dft", "energy_above_hull_meV_per_atom": 4, "magnetic_order": "none"}, "notes_on_the_results": {"notes": ["In μΩ cm, the resistivity is 1207 times the transport coupling, λ_tr, over the square of the plasma energy in eV, times 0.96 for how fully 300 K excites the phonons, and times 0.95 for the rest: the current favours the states that scatter least, and the bands change within kT of the Fermi level. The rise with temperature and the value at 77 K are by Ziman's formula, which at 77 K lay 10 to 80% above the full Boltzmann equation in our tests.", "The wire is a square one along a, the best of three directions at right angles, whose walls scatter every electron diffusely. Wires in other directions may differ: in our two tests on cubic metals, they gave up to 7% more in NiAl, and about twice as much in ReO₃.", "The mean free path isn't scaled to the converged plasma energy, and its convergence with the mesh for the Fermi surface wasn't checked. With an eighth of the points on the mesh for the Fermi surface, the resistivity comes out within 1%, and the wire's differs by under 1%. The full mesh's density of states is within 3% of the converged one. The phonons' own mesh wasn't refined. At q = (0.5, 0, 0.5) in the reciprocal axes of the cell that is given, where a distortion would double the primitive cell, the phonons are merely interpolated, so an instability there could be missed."]}, "run_times": {"this_property": ["r²SCAN single point (3 atoms, 200 k-points): 3 s on 4 vCPUs (Intel Xeon 6975P-C).", "r²SCAN relaxation, 2 runs (3 atoms, 4 steps): 11 s (972 k-points) and 22 s (5,400 k-points) on 4 vCPUs.", "r²SCAN DFPT electron–phonon coupling with its ground state, Boltzmann resistivity and Eliashberg equations (3 atoms, 864 k-points, 32-point q-mesh, 16,384-point fine k- and q-mesh): 20 min on 16 vCPUs (AMD EPYC).", "Together these used 5.5 vCPU-hours."]}}